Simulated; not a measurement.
{"title": "CH₃* + H* → CH₄(g), at neighbouring atoms of two dimers in one row (Ge–CH₃ and Ge–H) on Si(001)-2×1", "sort": "recombinative desorption", "process": "epitaxy on Si from the vapour, or its doping, pretreatment or contamination", "equation": "CH₃* + H* → CH₄(g)", "surface": "Si(001)-2×1: rows of dimers, eight to a cell. It is clean but for the reacting site. The site is neighbouring atoms of two dimers in one row (Ge and Ge), of which the first bears CH₃ and the second H. In the equation, * marks a group on the surface.", "series": [{"series": "recombinative desorption, as the reaction changes (crystal: Si; face: (001)-2×1; cover of the other sites: none; site: neighbouring atoms of two dimers in one row; site's atoms: Ge and Ge)", "what_changes": "the reaction", "here": "CH₃* + H* → CH₄(g), at neighbouring atoms of two dimers in one row (Ge–CH₃ and Ge–H)"}, {"series": "recombinative desorption, as the site's atoms change (reaction: CH₃* + H* → CH₄(g); crystal: Si; face: (001)-2×1; cover of the other sites: none; site: neighbouring atoms of two dimers in one row)", "what_changes": "the site's atoms", "here": "at neighbouring atoms of two dimers in one row (Ge–CH₃ and Ge–H)"}, {"series": "recombinative desorption, as the site changes (reaction: CH₃* + H* → CH₄(g); crystal: Si; face: (001)-2×1; cover of the other sites: none; site's atoms: Ge and Ge)", "what_changes": "the site", "here": "at neighbouring atoms of two dimers in one row (Ge–CH₃ and Ge–H)"}, {"series": "recombinative desorption, as the cover of the other sites changes (reaction: CH₃* + H* → CH₄(g); crystal: Si; face: (001)-2×1; at neighbouring atoms of two dimers in one row (Ge–CH₃ and Ge–H))", "what_changes": "the cover of the other sites", "here": "none"}], "method": {"slab": "The slab has 7 atomic layers, and was built at the bulk's r²SCAN+rVV10 lattice constants. Its lowest two layers are held, as is the underside's ending of H. The top's reconstruction and cover were chosen, and weren't tested against others. For this record DFT relaxed all but the 64 held atoms of the slab's 149 (Ge₂Si₁₁₀CH₃₆), in a periodic cell of 15.37 by 15.37 Å at 90° (2.36 nm²) that is 25 Å high.", "dft": "Plane-wave PAW DFT in our DFT code, with a cutoff of 510 eV (around which the plane waves fade out), the single k-point (0.25, 0.25), Gaussian smearing of 0.02 eV and a dipole correction. Each gas is one molecule in a box, at the same cutoff. Structures were converged on r²SCAN+rVV10's own forces, to 0.03 eV/Å unless a doubt says otherwise, by our optimiser, in which a learned potential only chooses the next point. Each energy is then a single point with a search for lower electronic states, magnetic ones included. The values in HSE06-D3(BJ), rev-vdW-DF2 and RPBE are such single points on r²SCAN+rVV10's structures, and not those methods' own minima or saddles. RPBE has no dispersion term, so can put a state that dispersion binds, as it does a large adsorbed molecule, far too high.", "search": "Paths were searched with the potential PET-MAD (PET-MAD-S 1.6, learned from r²SCAN without spin), with D3(BJ) added. From 1 choice of reacting atoms it relaxed 101 poses with the bonds half made, tried to climb from 7 of them to saddles, and drove the bonds from 10 other starts, and found 9 paths, repeats included. One of the lowest paths was then tried in DFT. Each saddle has a negative curvature in DFT, and was followed down on both sides. A lower path, or another reaction altogether, may exist.", "zero_point_terms": "They are harmonic, from the vibrations of 12 atoms at and around the reacting bonds, with all the others held. Each is for r²SCAN+rVV10's own states, and needn't suit a method whose value is between others."}, "known_errors": ["This sort of step missed our check against measurements. Against 6 measured barriers to the desorption of H₂ from Si, Ge and diamond, and of HCl and HBr from Ge, with zero-point terms added and the lowest of our mechanisms for each, r²SCAN+rVV10 was off by 0.33 eV on average (15% of their mean size), and too high in 4. On the same structures the error was 0.34 eV (15%) in HSE06-D3(BJ), 0.43 eV (19%) in rev-vdW-DF2, 0.49 eV (21%) in RPBE. Of 8 differences over 0.3 eV between those cases, r²SCAN+rVV10 had the right sign in 8, and was off by 0.63 eV (39%) on average. Most of the references rest on desorption peaks with an assumed prefactor, and are uncertain by about 15%. The largest misses, on diamond, are each for one mechanism. ", "In 94 random steps of this kind, a second search with two to four times the tries found a path more than 0.1 eV lower, or one with no barrier, in 6, where barriers averaged 1.0 eV. Six slower ones hadn't ended, and neither search can find a mechanism that wasn't among its routes.", "On our structures, mostly of non-metals, VASP's single points repeated 133 of r²SCAN+rVV10's barriers to 0.008 eV on average (1% of their mean size), and 159 reaction energies to 0.012 eV (1%). A finer k-mesh moved such values by under 0.01 eV on average (under 1%), and by 0.17 eV at most.", "Energies are electronic ones, extrapolated to no smearing, with no zero-point, thermal or entropy terms and no spin–orbit coupling. They hold for this slab and coverage, and the slab's size wasn't varied for this case."], "reacting_bonds": {"site_and_mechanism": "the two groups join and leave", "bonds_to_form": ["C146–H145"], "bonds_to_break": ["Ge11–C146", "Ge15–H145"]}, "outcome": "One saddle was found on the path.", "values": [{"quantity": "barrier", "definition": "The energy of the saddle less that of the surface before the step.", "eV": {"r²SCAN+rVV10": 2.36, "HSE06-D3(BJ)": 2.39, "rev-vdW-DF2": 1.93, "RPBE": 2.01}, "agreement": "The slab's 3 methods with dispersion span 0.46 eV, or 19% of r²SCAN+rVV10's value.", "zero_point_term_to_add_eV": {"r²SCAN+rVV10": -0.11}}, {"quantity": "reverse barrier", "definition": "The energy of the saddle less that of the path's end.", "eV": {"r²SCAN+rVV10": 1.66, "HSE06-D3(BJ)": 1.81, "rev-vdW-DF2": 1.71, "RPBE": 1.89}, "agreement": "The slab's 3 methods with dispersion span 0.15 eV, or 9% of r²SCAN+rVV10's value.", "zero_point_term_to_add_eV": {"r²SCAN+rVV10": -0.14}}, {"quantity": "reaction energy", "definition": "The energy of the products apart less that of the surface before the step. It's negative where the step releases energy. The surface after is the lowest of 3 relaxed forms.", "eV": {"r²SCAN+rVV10": 0.88, "HSE06-D3(BJ)": 0.81, "rev-vdW-DF2": 0.38, "RPBE": 0.04}, "agreement": "The slab's 3 methods with dispersion agree on the sign, and span 0.50 eV, or 57% of r²SCAN+rVV10's value. RPBE, without dispersion, has the same sign as r²SCAN+rVV10.", "zero_point_term_to_add_eV": {"r²SCAN+rVV10": 0.01}}, {"quantity": "reaction energy before anything leaves", "definition": "The energy of the path's end less that of the surface before the step.", "eV": {"r²SCAN+rVV10": 0.7, "HSE06-D3(BJ)": 0.58, "rev-vdW-DF2": 0.22, "RPBE": 0.12}, "agreement": "The slab's 3 methods with dispersion agree on the sign, and span 0.48 eV, or 69% of r²SCAN+rVV10's value. RPBE, without dispersion, has the same sign as r²SCAN+rVV10.", "zero_point_term_to_add_eV": {"r²SCAN+rVV10": 0.04}}, {"quantity": "desorption energy of what leaves", "definition": "The energy of the products apart less that of the path's end. It includes the surface's relaxation afterwards, and no barrier to it was searched for.", "eV": {"r²SCAN+rVV10": 0.17, "HSE06-D3(BJ)": 0.23, "rev-vdW-DF2": 0.16, "RPBE": -0.08}, "agreement": "The slab's 3 methods with dispersion agree on the sign, and span 0.07 eV, or 41% of r²SCAN+rVV10's value. RPBE, without dispersion, has the opposite sign to r²SCAN+rVV10.", "zero_point_term_to_add_eV": {"r²SCAN+rVV10": -0.03}}], "rate_constants": {"about": "log₁₀ of rates in s⁻¹ over one saddle at one site, by harmonic transition-state theory. Each takes its method's energies, and r²SCAN+rVV10's quantum vibrations of the atoms that the zero-point terms cover, with those under 50 cm⁻¹ raised to that. The spread is that of the methods with dispersion. It isn't the whole error, since tunnelling, other paths, anharmonic motion and the other atoms' entropy are left out. None is given where a barrier is too low for the theory, or from a molecule that the method binds by under 3kT. They haven't been checked against measurements, and aren't rates of growth or etching.", "tables": [{"of": "From the surface before the step over the saddle.", "rates": [{"celsius": 400, "log10_per_second": {"r²SCAN+rVV10": -4.1, "HSE06-D3(BJ)": -4.4, "rev-vdW-DF2": -0.9, "RPBE": -1.5}, "spread_in_decades": 3.5}, {"celsius": 600, "log10_per_second": {"r²SCAN+rVV10": -0.2, "HSE06-D3(BJ)": -0.4, "rev-vdW-DF2": 2.3, "RPBE": 1.8}, "spread_in_decades": 2.7}, {"celsius": 800, "log10_per_second": {"r²SCAN+rVV10": 2.3, "HSE06-D3(BJ)": 2.1, "rev-vdW-DF2": 4.3, "RPBE": 3.9}, "spread_in_decades": 2.2}, {"celsius": 1000, "log10_per_second": {"r²SCAN+rVV10": 4.0, "HSE06-D3(BJ)": 3.9, "rev-vdW-DF2": 5.7, "RPBE": 5.3}, "spread_in_decades": 1.8}]}, {"of": "Backwards from the path's end over the saddle. The molecule can desorb instead, so this doesn't rank gases by how readily they react.", "rates": [{"celsius": 400, "log10_per_second": {"r²SCAN+rVV10": null, "HSE06-D3(BJ)": -1.9, "rev-vdW-DF2": null, "RPBE": null}}]}]}, "notes": ["The path was built on another form of the surface, to which the potential relaxed it. In DFT that lies 0.18 eV below the prepared one, whose place it takes as the reference.", "HSE06-D3(BJ)'s values are less sure, since the program warned of the surface before the step, the saddle, the path's end and the surface after the step (dispersion reference change)."], "states": {"about": "All of these are r²SCAN+rVV10's, unless a key names another method. An atom's number is its place in the cell, and a bonded neighbour is any atom within about 1.3 times the sum of the covalent radii, which at a saddle can be a mere contact. Energies count from the surface before the step, with any arriving gas far away. An imaginary wavenumber is from DFT's curvature along a direction that the optimiser's model gave, so its size is a lower limit. Stiff vibrations are the harmonic ones above 1300 cm⁻¹, of the atoms around the reacting bonds alone. Bader's charges are left out where their basins were doubtful, and on a slab with covalent bonds between like atoms, where their signs can mislead. Löwdin's are on another scale, and are too positive by the electrons that their orbitals miss, as their mean shows. Atoms' moments are Hirshfeld's. A slab's gap and edges are those of the whole thin slab at its k-points, surface states and underside included, so they aren't the material's own. Those points omit Γ, so they can overstate even the slab's gap, and serve only to compare states. Where a molecule has no bound empty level, its LUMO is a state of its box. The dipole is the whole cell's, and is positive where its positive end is on top.", "in_order": [{"state": "the surface before the step", "is": "a minimum", "energy_eV": 0.0, "lengths_Å": {"C146–H145": 3.94, "Ge11–C146": 1.96, "Ge15–H145": 1.53}, "stiff_vibrations_per_cm": [1446, 1448, 2068, 3031, 3127, 3135], "bonded_neighbours_Å": {"Ge11": "C146 1.96, Si27 2.39, Si23 2.40, Si12 2.45", "Ge15": "H145 1.53, Si31 2.39, Si27 2.40, Si16 2.44", "H145": "Ge15 1.53", "C146": "H148 1.09, H147 1.09, H149 1.09, Ge11 1.96"}, "loewdin_charges_e": {"Ge11": 0.24, "Ge15": 0.04, "H145": -0.01, "C146": -0.67, "mean of all atoms": 0.04}, "moments_muB": {"cell": 0.0, "Si16": 0.57, "Si12": -0.56}, "gap_eV": {"r²SCAN+rVV10": 0.58, "HSE06-D3(BJ)": 0.94}, "band_edges_from_the_vacuum_eV": {"r²SCAN+rVV10": {"highest_filled": -5.13, "lowest_empty": -4.56}, "HSE06-D3(BJ)": {"highest_filled": -5.29, "lowest_empty": -4.35}}, "dipole_e_Å": -0.1}, {"state": "the path's start", "is": "a minimum", "energy_eV": 0.0, "lengths_Å": {"C146–H145": 3.94, "Ge11–C146": 1.96, "Ge15–H145": 1.53}}, {"state": "the saddle", "is": "a saddle", "energy_eV": 2.36, "lengths_Å": {"C146–H145": 1.49, "Ge11–C146": 2.2, "Ge15–H145": 1.84}, "angles_deg": {"Ge11–C146–H145": 80, "Ge15–H145–C146": 171}, "imaginary_wavenumber_per_cm": 1298, "stiff_vibrations_per_cm": [1312, 1421, 1455, 2873, 3044, 3132], "bonded_neighbours_Å": {"Ge11": "C146 2.20, Si27 2.38, Si23 2.45, Si12 2.50", "Ge15": "H145 1.84, Si27 2.40, Si16 2.42, Si31 2.45", "H145": "Ge15 1.84", "C146": "H148 1.09, H149 1.09, H147 1.11, Ge11 2.20"}, "loewdin_charges_e": {"Ge11": 0.2, "Ge15": -0.15, "H145": 0.15, "C146": -0.69, "mean of all atoms": 0.04}, "gap_eV": {"r²SCAN+rVV10": 0.58, "HSE06-D3(BJ)": 0.94}, "dipole_e_Å": -0.05}, {"state": "the path's end", "is": "a minimum", "energy_eV": 0.7, "lengths_Å": {"C146–H145": 1.09, "Ge11–C146": 3.23, "Ge15–H145": 3.43}, "stiff_vibrations_per_cm": [1321, 1337, 1548, 1552, 3000, 3095, 3117, 3151], "bonded_neighbours_Å": {"Ge11": "Si27 2.38, Si23 2.38, Si12 2.43", "Ge15": "Si16 2.45, Si27 2.46, Si31 2.46", "H145": "C146 1.09", "C146": "H148 1.09, H149 1.09, H147 1.09, H145 1.09"}, "loewdin_charges_e": {"Ge11": 0.18, "Ge15": -0.17, "H145": 0.19, "C146": -0.63, "mean of all atoms": 0.04}, "gap_eV": {"r²SCAN+rVV10": 0.62, "HSE06-D3(BJ)": 1.0}, "dipole_e_Å": -0.21}, {"state": "the surface after the step", "is": "a minimum", "bonded_neighbours_Å": {"Ge11": "Si27 2.38, Si23 2.38, Si12 2.41", "Ge15": "Si16 2.45, Si27 2.46, Si31 2.46"}, "loewdin_charges_e": {"Ge11": 0.17, "Ge15": -0.16, "mean of all atoms": 0.04}, "gap_eV": {"r²SCAN+rVV10": 0.61, "HSE06-D3(BJ)": 0.99}, "band_edges_from_the_vacuum_eV": {"r²SCAN+rVV10": {"highest_filled": -5.33, "lowest_empty": -4.73}, "HSE06-D3(BJ)": {"highest_filled": -5.49, "lowest_empty": -4.51}}, "dipole_e_Å": -0.3}, {"state": "the leaving gas", "is": "a molecule of CH₄", "lengths_Å": {"C146–H145": 1.09}, "bonded_neighbours_Å": {"H145": "C146 1.09", "C146": "H149 1.09, H147 1.09, H148 1.09, H145 1.09"}, "loewdin_charges_e": {"H145": 0.21, "C146": -0.65, "mean of all atoms": 0.04}, "homo_lumo_gap_eV": {"r²SCAN+rVV10": 9.74, "HSE06-D3(BJ)": 10.18}}]}, "structures": {"about": "Positions in Å of the reacting groups and the atoms that hold them, with the vacuum along +z. The slab is periodic in its plane, so two bonded atoms may be printed a cell apart. The minima and saddles are r²SCAN+rVV10's.", "the path's start": "Ge11 8.33 7.66 15.05; Si12 10.78 7.69 14.96; Ge15 8.42 11.54 15.03; Si16 10.86 11.56 14.93; Si23 7.80 5.69 13.80; Si27 7.78 9.60 13.77; Si31 7.78 13.45 13.74; H145 7.86 11.58 16.46; C146 7.63 7.68 16.89; H147 7.97 6.79 17.42; H148 7.97 8.57 17.41; H149 6.54 7.67 16.85", "the saddle": "Ge11 8.52 7.87 14.91; Si12 10.97 7.74 15.34; Ge15 8.33 11.35 15.17; Si16 10.65 11.48 14.51; Si23 7.79 5.76 13.89; Si27 7.83 9.68 13.53; Si31 7.74 13.35 13.87; H145 8.01 9.86 16.20; C146 7.69 8.55 16.83; H147 7.65 7.44 16.97; H148 8.30 8.86 17.68; H149 6.65 8.86 16.93", "the path's end": "Ge11 8.64 7.68 14.61; Si12 10.97 7.70 15.31; Ge15 8.27 11.54 15.40; Si16 10.57 11.53 14.56; Si23 7.79 5.62 13.78; Si27 7.78 9.74 13.79; Si31 7.78 13.35 13.81; H145 7.50 8.57 16.93; C146 7.19 7.69 17.49; H147 7.45 6.76 16.97; H148 7.69 7.69 18.46; H149 6.11 7.72 17.62"}, "run_times": ["relaxations with the learned potential PET-MAD and D3(BJ) (149 atoms): 83 s on 8 vCPUs (AMD EPYC).", "r²SCAN+rVV10 relaxation in our DFT code, with the learned potential PET-MAD choosing the steps, 9 runs (144 to 149 atoms): 59 to 571 s each on 16 vCPUs (AMD EPYC, Intel Xeon).", "r²SCAN+rVV10 single point in our DFT code, with a search for lower electronic states, 13 runs (144 to 149 atoms): 131 to 748 s each on 16 vCPUs (AMD EPYC, Intel Xeon).", "search for the step's paths with the learned potential PET-MAD and D3(BJ) (149 atoms): 2,752 s on 16 vCPUs (AMD EPYC).", "r²SCAN+rVV10 search for saddles and their ends in our DFT code, with the learned potential PET-MAD choosing the steps (149 atoms): 1,953 s on 16 vCPUs (AMD EPYC).", "r²SCAN+rVV10 relaxation of a molecule in our DFT code, with the learned potential PET-MAD choosing the steps (5 atoms): 29 s on 8 vCPUs (AMD EPYC).", "r²SCAN+rVV10 single point of a molecule in our DFT code, with a search for lower electronic states (5 atoms): 30 s on 8 vCPUs (AMD EPYC).", "rev-vdW-DF2 single point of a molecule in our DFT code, with a search for lower electronic states (5 atoms): 21 s on 8 vCPUs (AMD EPYC).", "RPBE single point of a molecule in our DFT code, with a search for lower electronic states (5 atoms): 12 s on 8 vCPUs (AMD EPYC).", "HSE06-D3(BJ) single point of a molecule in our DFT code, with a search for lower electronic states (5 atoms): 20 s on 8 vCPUs (AMD EPYC).", "rev-vdW-DF2 single point in our DFT code, with a search for lower electronic states (149 atoms): 235 s on 16 vCPUs (AMD EPYC).", "RPBE single point in our DFT code, with a search for lower electronic states (149 atoms): 123 s on 16 vCPUs (AMD EPYC).", "HSE06-D3(BJ) single point in our DFT code, with a search for lower electronic states (149 atoms): 22 s on one H200.", "rev-vdW-DF2 single points on 3 structures in our DFT code, with a search for lower electronic states (149 atoms): 291 s on 16 vCPUs (AMD EPYC).", "RPBE single points on 3 structures in our DFT code, with a search for lower electronic states (149 atoms): 210 s on 16 vCPUs (AMD EPYC).", "HSE06-D3(BJ) single points on 3 structures in our DFT code, with a search for lower electronic states (149 atoms): 77 s on one H200.", "r²SCAN+rVV10 force constants by finite differences in our DFT code, 4 runs (144 to 149 atoms): 404 to 3,782 s each on 16 vCPUs (AMD EPYC).", "r²SCAN+rVV10 force constants by finite differences in our DFT code (5 atoms): 91 s on 8 vCPUs (AMD EPYC)."]}